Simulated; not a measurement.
{"formula": "Zr5MnFe4", "space_group": "P4/mmm", "property": "orbital make-up of the electronic states", "method": {"name": "r²SCAN, with Löwdin's projections of the states", "program": "our DFT code", "known_error": "In our tests on 61 crystals, our DFT code and VASP agreed within 0.05 eV on a centre and 1 point on a share nine times in ten, but another choice of orbitals often changes a share by 10 to 60% of itself, and typically moves a centre by 0.1 eV, or by 0.3 for an early metal's d and 0.7 for a metal's p."}, "notes": ["Our DFT code projects the states on free atoms' orbitals, made orthogonal by Löwdin's method, and our own script averages over energy, so counts and shares are approximate.", "A shell's centre is the mean energy of the middle 80% of its filled states, over all its element's atoms, and its marks are the means around their 10% and 90% points. Its count includes its share of the bonds, so a formally empty shell has one too.", "Energies are from the Fermi level, and states are counted down to −12 eV, or −17 for Zr 4d. A shell may have gaps between its marks, so its centre is a mean and needn't be a level. Weight in a distant band can pull a mark far out, and the centre too.", "Densities of states are of both spins, and are converged to about 5%, except beside narrow peaks and in dips. Those at the Fermi level are averaged over about 0.1 eV, so beside a steep edge they take in its tail.", "The rest of the states lies in shells that aren't named, such as most elements' outer s, or in no orbital, as between the atoms. Most metals' empty p shells aren't projected on, so their neighbours' counts and shares take in part of that weight.", "The remaining notes are on the crystal's structure and ground state.", "r²SCAN puts the magnetic metals Cr, Fe and Co too low in energy beside many of their compounds, so one that has been made can seem unstable, most of all where that element is among its competing phases.", "r²SCAN can give a metal moments that are too large, or that the real one lacks, and can choose the wrong order."], "caution": "The crystal's structure or ground state is in some doubt; see the notes after the results.", "structure": {"cell": {"a": 3.196, "c": 16.423}, "sites": [["Zr", "1a", 0, 0, 0], ["Zr", "2g", 0, 0, 0.1938], ["Zr", "2g", 0, 0, 0.387], ["Mn", "1d", 0.5, 0.5, 0.5], ["Fe", "2h", 0.5, 0.5, 0.098], ["Fe", "2h", 0.5, 0.5, 0.2946]], "relaxed_in": "r²SCAN", "starting_structure": "a guess, made by putting other elements into a known structure and scaling its cell"}, "values": {"filled_shells": {"Zr 4d": {"electrons_per_atom": 3.2, "centre_eV": -2.11, "lower_mark_eV": -3.8, "upper_mark_eV": -0.6}, "Mn 3d": {"electrons_per_atom": 5.6, "centre_eV": -2.93, "lower_mark_eV": -3.8, "upper_mark_eV": -1.0}, "Fe 3d": {"electrons_per_atom": 6.9, "centre_eV": -1.68, "lower_mark_eV": -3.0, "upper_mark_eV": -0.6}}, "states_at_the_fermi_level_per_eV_per_atom": 0.62, "mean_states_per_eV_per_atom_in_ranges_from_the_fermi_level": {"−1.5 to 0 eV": 1.41, "−0.3 to 0 eV": 0.64, "0 to 0.3 eV": 0.71, "0 to 1.5 eV": 0.82}, "shares_at_the_fermi_level_percent": {"Zr 4d": 42, "Fe 3d": 28, "Mn 3d": 13, "the rest": 17}, "states_at_the_fermi_level_per_eV_per_atom_of_its_element": {"Zr 4d": 0.52, "Mn 3d": 0.78, "Fe 3d": 0.43}}, "ground_state": {"method": "r²SCAN", "program": "our DFT code", "energy_above_hull_meV_per_atom": 121, "magnetic_order": "antiferromagnetic", "kind_of_order_is_decided_in_this_method": false}, "notes_on_the_results": {"notes": ["Within 1.5 eV of the Fermi level the density of states, per eV and atom and averaged over about 0.1 eV, is highest (2.21) at −1.20 eV. Within 1.5 eV of the Fermi level it is lowest (0.60) at −0.05 eV.", "The remaining notes are on the crystal's structure and ground state.", "The magnetic order is undecided, since the lowest states are too close to rank with confidence.", "In its magnetic order, a distortion strains the crystal by up to 1.3%, which is averaged out in the structure that is given."]}, "run_times": {"this_property": ["Our DFT code, r²SCAN single point with density of states (20 atoms, 198 k-points, 880-point k-mesh for the density of states, spin-polarised): 1.9 min on 16 vCPUs (AMD EPYC)."]}}